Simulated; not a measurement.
{"formula": "CsLuPo2", "space_group": "R-3m", "property": "relaxed structure and formation energy", "method": {"name": "r²SCAN+rVV10", "program": "our DFT code", "known_error": "On compounds with a large volume per atom in our tests, it missed measured formation enthalpies by 0.06 eV per atom and volumes by 1.7% on average."}, "notes": ["A learned potential took the relaxation's first steps, and DFT finished it. No distortion of lower symmetry was looked for, except any that an order of spins or orbitals brings, so the crystal may be unstable against one.", "The values with spin–orbit coupling rest on a further run, with no atom moved. All the others leave it out. In our tests on six compounds, our DFT code and VASP differed by 0.01 eV per atom on average in the coupling's effect on the formation energy.", "The hull is built from a list of measured and predicted phases of these elements, in the same method. Most of those were relaxed by a learned potential and then loosely by DFT, which in a few left the potential's cell as it was.", "Without spin–orbit coupling, which lowers free atoms of Tl, Pb, Bi and Po, the cohesive energy is too high.", "The density takes Po's mass number as 209.", "Nearly all the compounds of Po from which the hull is built are copies of like elements' compounds, so a missing competing phase is likelier than usual.", "Polonium has no stable isotope, so this crystal is radioactive.", "Without spin–orbit coupling, the gap in r²SCAN+rVV10 of a compound of Pb, Bi or Po can be far wider than the real one, as it is in PbTe and Bi₂Te₃.", "With spin–orbit coupling a gap in r²SCAN+rVV10 is usually too narrow, so it needn't be nearer the real one than the gap without."], "caution": "Some of these results are doubtful; see the notes after them.", "values": {"formation_energy_eV_per_atom": -1.294, "energy_above_hull_meV_per_atom": 0, "cohesive_energy_eV_per_atom": 3.86, "band_gap_eV": 1.34, "gap_is_direct": false, "least_direct_gap_eV": 1.71, "density_g_per_cm3": 7.52, "volume_Å3_per_atom": 40.06, "magnetic_order": "none", "formation_energy_with_spin_orbit_eV_per_atom": -1.192, "band_gap_with_spin_orbit_eV": 0.53, "least_direct_gap_with_spin_orbit_eV": 0.9, "dimensions_of_bonding": 3, "is_polar": false, "nearest_neighbours_Å": {"Lu–Po": 3.13, "Cs–Po": 3.82}, "neighbours": {"Cs": "6 Po at 3.82 Å and 6 Cs at 4.53 Å [distorted cuboctahedron]", "Lu": "6 Po at 3.13 Å [octahedron]", "Po": "3 Lu at 3.13 Å and 3 Cs at 3.82 Å"}, "lowest_mixture_of_other_formulas": [{"formula": "CsLu3Po5", "space_group": "Pnma", "share_of_atoms": 0.75, "formation_energy_eV_per_atom": -1.258, "structure_is_by_analogy": true}, {"formula": "Cs2Po", "space_group": "P6_3/mmc", "share_of_atoms": 0.25, "formation_energy_eV_per_atom": -1.135, "structure_is_by_analogy": true}], "energy_above_that_mixture_meV_per_atom": -67}, "structure": {"cell": {"a": 4.53, "c": 27.046}, "sites": [["Cs", "3a", 0, 0, 0], ["Lu", "3b", 0, 0, 0.5], ["Po", "6c", 0, 0, 0.2302]], "relaxed_in": "r²SCAN+rVV10", "before_relaxation": {"source": "a guess, made by putting other elements into another crystal's structure, with its cell estimated from like compounds, by learned potentials and a fit to DFT's volumes", "space_group": "R-3m", "cell": {"a": 4.568, "c": 27.054}, "sites": [["Cs", "3a", 0, 0, 0], ["Lu", "3b", 0, 0, 0.5], ["Po", "6c", 0, 0, 0.23]]}}, "notes_on_the_results": {"notes": ["The formation energy is relative to bcc Cs, hcp Lu (ferromagnetic in r²SCAN+rVV10, unlike the real metal; the moments lower that metal by about 25 meV per Lu atom) and simple cubic Po.", "Another structure of this formula, one built by analogy with a form of CsLuS₂, in space group P6_3/mmc, lies 2 meV per atom below the crystal, which counts as a tie, and has nearly the same volume.", "The relaxed crystal is itself among the listed phases, one built by analogy with a form of CsNdTe₂.", "No moments survive from a start with parallel spins.", "The band gap is indirect, from Γ to the zone-boundary point k = (0, 0.5, 1). The least direct gap lies at Γ. Here k is in the reciprocal axes of the conventional cell."]}, "run_times": {"relaxation_and_ground_state": ["The learned potential PET-MAD, first guess at the structure, which DFT may not use (4 atoms): 11 s on 4 vCPUs (AMD EPYC).", "Our DFT code, r²SCAN+rVV10 single point, 2 runs (4 atoms): 11 s (49 k-points) and 21 s (50 k-points, spin-polarised) on 4 vCPUs (Intel Xeon).", "Our DFT code, r²SCAN+rVV10 relaxation, 2 runs (4 atoms): 73 s (50 k-points, 10 steps) and 96 s (256 k-points, 9 steps) on 4 vCPUs (Intel Xeon).", "Our DFT code, r²SCAN+rVV10 single point with band energies, 2 runs (4 atoms, 50 k-points): 9 s (bands at 13 k-points) and 12 s (bands at 48 k-points) on 4 vCPUs (Intel Xeon).", "Our DFT code, r²SCAN+rVV10+SOC single point with band energies (4 atoms, 49 k-points, bands at 8 k-points): 42 s on 4 vCPUs (Intel Xeon).", "Our DFT code, r²SCAN+rVV10+SOC single point with band energies (4 atoms, 49 k-points, with a search for the band edges over many further k-points): 38 s on 16 vCPUs (AMD EPYC).", "Together these used 28 vCPU-minutes."]}}